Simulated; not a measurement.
{"formula": "Mg3NiO4", "space_group": "Pm-3m", "property": "magnetic ground state among collinear orders", "method": {"name": "r²SCAN+U (U = 2.4 eV on Ni)", "program": "dft", "known_error": "On oxides and halides with a U in our tests, it told rightly whether a magnet has a net moment or is an antiferromagnet in 158 of 184, missed measured ordered moments by 0.3 μB on average, and gave an order to 10 of 11 that really have none."}, "notes": ["The moments are spins alone, and a site's is that within a sphere whose radius is about 0.4 of its atom's shortest bond.", "In our tests on oxides of divalent Mn or Ni, the gap in r²SCAN with a U was mostly too narrow, by up to 1.8 eV."], "caution": "Some of these results are doubtful; see the notes after them.", "structure": {"cell": {"a": 4.201}, "sites": [["Mg", "3c", 0, 0.5, 0.5], ["Ni", "1a", 0, 0, 0], ["O", "1b", 0.5, 0.5, 0.5], ["O", "3d", 0.5, 0, 0]], "relaxed_in": "r²SCAN+U (U = 2.4 eV on Ni)", "starting_structure": "a calculated one from the Materials Project"}, "values": {"magnetic_order": "antiferromagnetic", "kind_of_order_is_decided_in_this_method": true, "net_moment_μB_per_formula_unit": 0.0, "site_moments_μB": {"Ni": [1.65, -1.65]}, "list_of_orders": [{"order": "the ground state's order (spins opposed in all of the Ni–Ni pairs at 4.20 Å)", "energy_meV_per_magnetic_atom": -139}, {"order": "spins opposed in 2/3 of the Ni–Ni pairs at 4.20 Å", "energy_meV_per_magnetic_atom": -98}, {"order": "spins opposed in 1/3 of the Ni–Ni pairs at 4.20 Å", "energy_meV_per_magnetic_atom": -51}, {"order": "parallel spins", "energy_meV_per_magnetic_atom": 0}]}, "ground_state": {"method": "r²SCAN+U", "program": "dft", "energy_above_hull_meV_per_atom": 0}, "notes_on_the_results": {"notes": ["By their coarse meshes of k-points, the list's energies can be several meV off.", "Spins are opposed in all of the Ni–Ni pairs at 4.20 Å and in none at 5.94 Å. The spins form alternating (111) layers, 2.4 Å apart. The pairs that O bridges at over 140° are Ni–O–Ni at 4.20 Å (180°), all opposed.", "This is the lowest state found from five collinear starts. The list's distances and energies, per Ni, are from rougher runs with fewer k-points, on the structure relaxed from parallel spins. With the full k-points, and relaxed only where that promised a gain, this state lies 138 meV per Ni below parallel spins. The list leaves out the state without moments, which lies at +1609."]}}